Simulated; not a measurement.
{"formula": "K5AuP2", "space_group": "P6_3/mmc", "property": "Seebeck coefficient against doping and temperature", "of": {"carriers": "holes"}, "method": {"name": "Boltzmann equation at a constant relaxation time, on r²SCAN's bands with spin–orbit coupling and without rVV10", "program": "The DFT code and BoltzTraP2 26.3.1", "known_error": "In our tests on 18 doped crystals with gaps under 1 eV in r²SCAN, it missed 76 measured coefficients by 24 μV/K in the median, and nine in ten by under 100. Our checks add no k-points between the lines that a note describes, so a value can occasionally be off by several times what they show, above all where many bands cross near an edge, as in a supercell."}, "notes": ["Each mass is that of one parabolic band with as many holes and the same conductivity or Seebeck coefficient. Those are of the holes alone, and count the undoped crystal's own among them.", "The values without an axis are for grains of all orientations side by side.", "While one sign of carrier conducts, the coefficient depends on how the relaxation time changes with energy, and not on its length. The second set of values has scattering in proportion to the density of states, which in doped crystals missed measurements by more, nearly always falling short, and sometimes had the wrong sign.", "Doping only moves the Fermi level in the static crystal's bands, which is crude at 10²¹ per cm³. Phonon drag and polarons are left out, and whether the crystal can be so doped or so heated isn't calculated."], "caution": "Some of these results are doubtful; see the notes after them.", "values": {"net_doping_per_cm3": [1e+18, 1e+19, 1e+20, 1e+21], "seebeck_coefficient_microvolt_per_K": {"300 K": [752, 554, 355, 156], "600 K": [763, 587, 388, 186], "900 K": [-372, 443, 402, 201]}, "seebeck_coefficient_with_scattering_by_density_of_states_microvolt_per_K": {"300 K": [746, 548, 351, 167], "600 K": [null, 604, 425, 230], "900 K": [-499, -512, 357, 249]}, "seebeck_coefficient_by_axis_microvolt_per_K": {"a": {"300 K": [753, 554, 356, 158], "600 K": [775, 591, 392, 190], "900 K": [-270, 503, 405, 204]}, "c": {"300 K": [null, null, null, null], "600 K": [null, null, null, null], "900 K": [-504, null, null, null]}}, "conductivity_over_relaxation_time_1e18_per_ohm_m_s": {"300 K": [0.0074, 0.074, 0.73, 6.6], "600 K": [0.0053, 0.052, 0.52, 4.8], "900 K": [0.044, 0.048, 0.41, 3.9]}, "conductivity_over_relaxation_time_by_axis_1e18_per_ohm_m_s": {"a": {"300 K": [0.0091, 0.091, 0.9, 8.1], "600 K": [0.0066, 0.066, 0.65, 6.0], "900 K": [0.037, 0.058, 0.53, 5.0]}, "c": {"300 K": [null, null, null, null], "600 K": [null, null, null, null], "900 K": [0.057, null, null, null]}}, "undoped_seebeck_coefficient_microvolt_per_K": {"600 K": -637, "900 K": -445}, "undoped_seebeck_coefficient_with_scattering_by_density_of_states_microvolt_per_K": {"600 K": -700, "900 K": -456}, "undoped_seebeck_coefficient_by_axis_microvolt_per_K": {"a": {"600 K": -572, "900 K": -396}, "c": {"600 K": -716, "900 K": -501}}, "undoped_conductivity_over_relaxation_time_1e18_per_ohm_m_s": {"600 K": 0.0024, "900 K": 0.068}, "undoped_conductivity_over_relaxation_time_by_axis_1e18_per_ohm_m_s": {"a": {"600 K": 0.002, "900 K": 0.054}, "c": {"600 K": 0.0032, "900 K": 0.094}}, "undoped_carriers_of_each_sign_per_cm3": {"600 K": 2.9e+16, "900 K": 9e+17}, "fermi_level_below_the_valence_band_top_eV": {"300 K": [-0.18, -0.12, -0.06, 0.01], "600 K": [-0.4, -0.28, -0.16, -0.03], "900 K": [-0.59, -0.44, -0.26, -0.07]}, "conductivity_mass_in_electron_masses": {"300 K": [3.8, 3.8, 3.9, 4.3], "600 K": [5.4, 5.4, 5.4, 5.9], "900 K": [6.8, 6.8, 6.8, 7.3]}, "seebeck_mass_in_electron_masses": {"300 K": [7.4, 7.4, 7.3, 6.5], "600 K": [4.8, 4.8, 4.8, 4.2], "900 K": [3.6, 3.6, 3.6, 3.2]}, "highest_power_factor_over_relaxation_time_1e10_W_per_m_K2_s": {"300 K": 17, "600 K": 16, "900 K": 16}, "doping_at_that_power_factor_per_cm3": {"300 K": 7e+20, "600 K": 9e+20, "900 K": 1e+21}, "seebeck_coefficient_at_that_power_factor_microvolt_per_K": {"300 K": 190, "600 K": 196, "900 K": 201}, "gap_of_these_bands_eV": 0.9}, "structure": {"cell": {"a": 5.597, "c": 18.645}, "sites": [["K", "2c", "1/3", "2/3", 0.25], ["K", "4e", 0, 0, 0.1466], ["K", "4f", "1/3", "2/3", 0.049], ["Au", "2d", "1/3", "2/3", 0.75], ["P", "4f", "1/3", "2/3", 0.6221]], "relaxed_in": "r²SCAN+rVV10", "starting_structure": "a measured one from the Crystallography Open Database"}, "ground_state": {"method": "r²SCAN+rVV10", "program": "dft", "energy_above_hull_meV_per_atom": 0, "magnetic_order": "none"}, "notes_on_the_results": {"notes": ["The undoped crystal's own electrons and holes change the coefficient by 10 μV/K or more up to 10¹⁸ per cm³ at 600 K and up to 10¹⁹ at 900 K, and the second set's often at heavier doping and lower temperature too. Those values, of which some even have their sign reversed, hang on the gap, and on giving electrons and holes the same relaxation time. r²SCAN usually makes a gap too narrow. HSE06 gives these bands a gap of 1.23 eV.", "The bands have a gap of 0.90 eV, against a gap of 0.90 eV without spin–orbit coupling.", "The sums count the calculated bands' states within 1.2 eV of the band edges, with BoltzTraP2's limit on the Fermi function's argument (fd._FD_XMAX) set to 60. For the second set, our script finds the mean squared velocity at each energy in bins of 0.005 meV, on up to eight randomly shifted k-meshes.", "BoltzTraP2 interpolated the bands from 180 k-points that symmetry leaves distinct, and misses further points near the edges by about 1 meV. The crystal's lattice planes lie up to 18.6 Å apart, so each k-point near a band edge was put on a line of 16 across the zone, at right angles to those planes. As a check, the sums were repeated with lines of half as many, and with a Fourier series that is smoother from one line to the next, each time with other random shifts. That changes the given tables of Seebeck coefficients and conductivities by 4% or less, with a coefficient's size taken as at least 86 μV/K and at most 500. Any that it changes by over 5%, or doesn't give, is null, as is an axis's coefficient wherever its conductivity is. So is any mass or power factor that rests on one, or itself changes by over 10%, or whose best doping isn't settled.", "The undoped values hang on the gap, and the coefficient above all on the assumption that electrons and holes have the same relaxation time. At 600 K they hold only for a perfect crystal, since a real one's defects can outnumber so few carriers. At 300 K so few carriers cross the gap that they aren't given.", "The highest power factor is sought among the dopings of 10¹⁷ to 10²¹ per cm³ that give the coefficient the carriers' own sign, and leave the Fermi level within 0.5 eV of the gap. At 900 K it is still rising at one of those limits.", "The remaining notes are on the crystal's structure and ground state.", "At its size, the gap in r²SCAN+rVV10 is typically 20 to 40% too narrow, by our tests, and can be under half the real one."]}, "run_times": {"this_property": ["r²SCAN single point, 2 runs (16 atoms): 14 s (32 k-points) and 22 s (98 k-points) on 4 vCPUs (AMD EPYC).", "r²SCAN single point with band energies (16 atoms, 72 k-points, bands at 47 k-points): 10 s on 16 vCPUs (AMD EPYC).", "r²SCAN single point with band energies (16 atoms, 72 k-points, bands at 8 k-points): 22 s on 4 vCPUs (AMD EPYC).", "r²SCAN+SOC single point with band energies, 3 runs (16 atoms, 54 k-points): from 22 s (bands at 21 k-points) to 44 s (bands at 55 k-points) on 16 vCPUs (Intel Xeon), summing to 97 s.", "r²SCAN+SOC single point with band energies (16 atoms, 54 k-points, bands at 122 k-points): 64 s on 16 vCPUs (Intel Xeon).", "BoltzTraP2, band interpolation and Boltzmann transport, 3 runs (16 atoms, 12 bands): from 7 s (100 irreducible k-points) to 18 s (180 irreducible k-points) on 4 vCPUs (AMD EPYC), summing to 43 s.", "Together these used 52 vCPU-minutes."]}}